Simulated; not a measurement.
{"material": "amorphous SiO₂/largely crystalline HfO₂ with an oxide layer of P", "family": "dipole layers between amorphous silica and largely crystalline hafnia", "design": {"dopant": "P", "codopant": null, "share": 50}, "added_cations_1e14_per_cm2": {"P": 7.26}, "method": "Learned potentials made this structure. NEP89 quenched the two films, and PET-MAD relaxed them, and then, with every mass set to 25 u, melted the middle of the stack at 5000 K, held it at 3200 K for 4.5 ps, cooled it to 1400 K in 9 ps and then to 100 K, and relaxed it. r²SCAN at 500 eV (PAW, Γ point, dipole correction) then relaxed it for up to 12 steps, towards 0.12 eV/Å. Atoms tagged 0 stayed where the potentials put them, and those tagged 2 moved as one body. The undoped stacks' and crystalline oxides' values were calculated beforehand in the DFT code, with the same PAW files. A threshold shift is the vacuum step of a blank, which is the same stack with a layer of HfO₂, less this stack's. In trials with P alone, no chain of bonds joined the silica to the hafnia in 3 of 16 cells. The shift of such a cell is that of two separate faces with the oxide between them, and not of a bonded gate stack.", "check_against_measurements": "This method missed its check: for six elements, differences between mean shifts were 0.32 V off, where 0.25 was allowed and predicting no change gives 0.44. That supports a large change's direction, and not its size. The other quantities are unchecked. No measured shift was compared for P.", "limits": "There is no silicon channel, gate metal or fixed charge, and the layer was put at the interface by hand. The potentials have no explicit long-range electrostatics. PET-MAD's energies favour large dipoles more than r²SCAN's do, so it probably exaggerates differences between layers. The slab's free faces can set its gap. The melt's height is fixed by an assumed volume for each oxide, which the added thickness mostly repeats.", "note": "This is one small glass. Its step scatters from glass to glass by 0.6 to 1.2 V, depending on the layer, so only the mean of many is a prediction. A state's shares are as the DFT code divides it among the atoms, and another division would give other shares.", "zero_of_the_shifts": "The blank only adds HfO₂ to HfO₂, which should shift nothing, yet its vacuum step lies 0.26 ± 0.05 V from that of the stack with no layer, for an unknown cause. So the zero of these shifts is unsure by about that much, and those from the blank were mostly more negative than the measured ones.", "threshold_shift_of_all_cells_V": {"mean": -0.386, "standard_error": 0.126, "cells": 123, "mean_from_the_stack_with_no_layer": -0.117}, "r2SCAN": {"vacuum_step_hafnia_less_silica_eV": -0.163, "slab_gap_eV": 3.831, "highest_filled_state_shares": {"O": 0.94, "Si": 0.0, "Hf": 0.06, "P": 0.0}, "lowest_empty_state_shares": {"O": 0.4, "Si": 0.01, "Hf": 0.57, "P": 0.03}, "threshold_shift_V": -1.764, "largest_force_left_eV_per_angstrom": 0.047, "dopants": {"P": {"effective_coordination_number": 3.91, "oxygen_bond_angstrom": 1.534, "share_of_its_oxygens_on_Si": 0.1, "share_of_its_oxygens_on_Hf": 0.76}}, "Si_O_Si_bridges": 46, "oxygens_on_one_Si": 4, "O_O_bonds": 0}, "structure_from_the_learned_potentials": {"cell_angstrom": [10.5, 10.5, 30.0], "elements": "O O O O Si O O Si Si Si O O Si O O O O Si Si O O O O O Si Si O Si O O O O O Si Si Si O Si Si Si Si O O O O O O Si O O O O O O O O O O Si Si Si O O Si O O Si O O O Si O O O O O Hf O O Hf O O O O Hf O O O O O O O Hf O Hf O Hf O O Hf O O Hf Hf Hf Hf O Hf Hf O O Hf O O Hf O O O O O O Hf Hf O Hf O O O O O Hf Hf Hf O O Hf O Hf O O Hf O O O P P P O O O O O P O P O O O O O O O O P P O P O O O O O", "tags": "1011010000011000100100010110010101111111100011011001010111101110100100012111122221221221111122111222111211122112121221212111211212122222122112221111111111111111111111111111", "positions_angstrom": [[2.855, 5.272, 12.897], [8.428, 9.501, 7.22], [1.268, 2.54, 9.387], [9.837, 5.759, 10.195], [6.46, 1.243, 5.743], [8.74, 7.717, 11.736], [7.334, 5.438, 5.46], [0.918, 10.482, 6.258], [5.293, 10.36, 7.988], [8.407, 6.592, 5.919], [3.147, 2.494, 5.826], [3.697, 2.877, 13.946], [7.29, 7.985, 11.04], [2.041, 4.934, 5.797], [6.105, 4.55, 7.71], [6.341, 0.931, 7.336], [5.209, 10.303, 9.581], [0.314, 2.493, 8.07], [7.405, 8.448, 7.915], [1.927, 9.921, 9.961], [0.814, 1.424, 6.98], [8.409, 8.034, 5.088], [5.873, 8.886, 7.527], [4.824, 5.125, 10.007], [0.693, 5.272, 6.664], [5.35, 10.319, 11.192], [5.666, 1.363, 11.623], [3.574, 0.929, 5.872], [9.287, 2.164, 8.463], [5.252, 2.641, 9.342], [3.861, 0.274, 7.347], [3.898, 9.958, 11.782], [2.281, 0.068, 5.36], [0.652, 9.434, 9.068], [1.616, 5.302, 11.891], [4.048, 4.386, 13.538], [1.93, 5.863, 10.387], [0.7, 6.393, 9.448], [9.13, 1.237, 9.786], [9.51, 6.292, 11.732], [2.357, 10.284, 11.473], [7.872, 6.982, 7.411], [10.147, 10.115, 5.309], [5.003, 0.852, 5.074], [6.417, 9.193, 11.693], [0.373, 7.953, 9.588], [0.218, 3.897, 7.329], [6.373, 2.294, 10.482], [2.03, 1.369, 11.66], [9.927, 5.966, 5.893], [1.153, 6.205, 7.892], [6.56, 6.54, 11.196], [7.592, 0.254, 5.083], [1.588, 9.421, 12.641], [3.555, 4.084, 7.837], [7.56, 1.264, 10.058], [5.864, 6.455, 16.512], [6.943, 3.776, 10.87], [0.959, 2.391, 10.986], [6.264, 4.364, 6.078], [5.952, 5.054, 11.184], [9.854, 10.322, 9.478], [0.452, 6.285, 12.47], [4.898, 4.13, 8.751], [9.927, 1.857, 11.071], [6.743, 2.852, 5.629], [3.355, 4.049, 6.212], [1.084, 3.774, 11.779], [0.94, 9.397, 7.462], [4.732, 4.597, 5.523], [8.635, 9.6, 5.611], [7.538, 8.412, 9.513], [4.528, 9.722, 23.111], [8.024, 9.458, 18.882], [0.716, 8.02, 20.928], [5.506, 10.124, 20.28], [9.72, 4.389, 18.682], [7.297, 0.976, 24.871], [2.0, 9.72, 22.905], [0.757, 2.722, 24.493], [7.297, 7.978, 24.882], [6.189, 4.895, 20.626], [7.297, 4.471, 24.877], [4.854, 4.476, 24.919], [3.28, 10.051, 17.159], [4.854, 7.97, 24.922], [4.533, 2.724, 23.106], [9.204, 8.214, 17.056], [7.983, 1.003, 21.138], [10.421, 5.508, 20.108], [3.246, 5.0, 21.155], [1.333, 3.41, 15.205], [6.002, 2.723, 24.5], [9.776, 9.722, 23.114], [4.777, 6.302, 20.811], [6.926, 1.466, 15.289], [7.215, 2.89, 20.696], [4.855, 0.975, 24.922], [7.248, 6.231, 22.922], [6.001, 9.722, 24.503], [0.386, 4.857, 16.978], [3.303, 7.834, 21.245], [7.511, 3.032, 16.653], [0.752, 6.223, 24.496], [0.675, 0.985, 18.539], [1.812, 9.566, 20.777], [0.417, 2.862, 18.88], [3.414, 7.972, 23.391], [5.997, 6.223, 24.503], [2.118, 1.21, 16.832], [2.016, 9.788, 18.692], [8.661, 7.974, 23.404], [6.714, 1.325, 17.655], [7.247, 9.724, 22.918], [7.881, 6.252, 20.779], [4.531, 6.224, 23.103], [10.11, 4.476, 24.924], [3.394, 0.692, 21.026], [2.05, 7.976, 24.869], [8.114, 6.344, 18.836], [9.777, 6.226, 23.11], [1.582, 6.28, 20.818], [7.353, 9.542, 20.821], [0.429, 0.406, 20.362], [3.417, 4.474, 23.388], [6.294, 7.638, 20.83], [9.66, 0.193, 17.442], [2.004, 2.725, 22.905], [8.658, 8.051, 21.342], [2.051, 4.47, 24.862], [2.338, 1.742, 14.898], [3.419, 0.973, 23.388], [8.665, 4.475, 23.403], [10.11, 0.974, 24.922], [9.78, 2.726, 23.11], [0.756, 9.72, 24.495], [8.379, 4.852, 16.926], [8.668, 0.974, 23.4], [2.05, 0.97, 24.859], [8.535, 4.343, 21.301], [7.844, 6.689, 16.907], [2.001, 6.229, 22.909], [10.108, 7.971, 24.926], [7.253, 2.728, 22.916], [1.335, 9.757, 14.176], [4.971, 5.241, 16.313], [3.372, 6.799, 17.993], [4.495, 5.234, 14.866], [7.484, 9.76, 16.451], [4.133, 0.758, 18.592], [5.106, 10.403, 16.204], [0.797, 0.743, 14.111], [8.673, 9.548, 17.527], [3.624, 5.476, 17.103], [8.456, 5.111, 14.198], [2.128, 6.546, 18.787], [9.952, 4.728, 14.599], [8.026, 3.187, 18.812], [0.558, 8.743, 14.874], [8.162, 6.467, 14.807], [8.581, 5.242, 12.641], [5.341, 2.141, 20.303], [9.607, 2.785, 16.226], [6.477, 0.514, 16.385], [0.051, 3.93, 15.829], [5.303, 4.601, 12.572], [4.601, 0.832, 20.048], [5.612, 3.946, 16.744], [2.758, 10.099, 14.873], [3.324, 7.986, 17.042], [7.545, 3.989, 14.605], [4.605, 6.862, 18.87]]}, "structure_after_r2SCAN": {"cell_angstrom": [10.5, 10.5, 30.0], "elements": "O O O O Si O O Si Si Si O O Si O O O O Si Si O O O O O Si Si O Si O O O O O Si Si Si O Si Si Si Si O O O O O O Si O O O O O O O O O O Si Si Si O O Si O O Si O O O Si O O O O O Hf O O Hf O O O O Hf O O O O O O O Hf O Hf O Hf O O Hf O O Hf Hf Hf Hf O Hf Hf O O Hf O O Hf O O O O O O Hf Hf O Hf O O O O O Hf Hf Hf O O Hf O Hf O O Hf O O O P P P O O O O O P O P O O O O O O O O P P O P O O O O O", "tags": "1011010000011000100100010110010101111111100011011001010111101110100100012111122221221221111122111222111211122112121221212111211212122222122112221111111111111111111111111111", "positions_angstrom": [[2.824, 5.503, 12.89], [8.428, 9.501, 7.22], [1.273, 2.616, 9.371], [9.806, 5.817, 10.189], [6.46, 1.243, 5.743], [8.734, 7.837, 11.699], [7.334, 5.438, 5.46], [0.918, 10.482, 6.258], [5.293, 10.36, 7.988], [8.407, 6.592, 5.919], [3.147, 2.494, 5.826], [3.641, 3.227, 14.08], [7.273, 8.054, 11.024], [2.041, 4.934, 5.797], [6.105, 4.55, 7.71], [6.341, 0.931, 7.336], [5.205, 10.33, 9.578], [0.314, 2.493, 8.07], [7.405, 8.448, 7.915], [1.88, 9.994, 9.982], [0.814, 1.424, 6.98], [8.409, 8.034, 5.088], [5.873, 8.886, 7.527], [4.807, 5.133, 10.0], [0.693, 5.272, 6.664], [5.308, 10.348, 11.193], [5.621, 1.386, 11.634], [3.574, 0.929, 5.872], [9.287, 2.164, 8.463], [5.27, 2.656, 9.353], [3.861, 0.274, 7.347], [3.854, 9.965, 11.76], [2.281, 0.068, 5.36], [0.633, 9.475, 9.074], [1.594, 5.417, 11.889], [4.028, 4.704, 13.605], [1.912, 5.929, 10.373], [0.68, 6.432, 9.436], [9.14, 1.276, 9.815], [9.48, 6.403, 11.712], [2.337, 10.407, 11.479], [7.872, 6.982, 7.411], [10.147, 10.115, 5.309], [5.003, 0.852, 5.074], [6.384, 9.234, 11.692], [0.358, 7.989, 9.568], [0.218, 3.897, 7.329], [6.361, 2.331, 10.53], [2.139, 1.519, 11.593], [9.927, 5.966, 5.893], [1.153, 6.205, 7.892], [6.562, 6.601, 11.112], [7.592, 0.254, 5.083], [1.49, 9.71, 12.687], [3.555, 4.084, 7.837], [7.578, 1.331, 10.128], [5.76, 6.938, 16.522], [6.89, 3.816, 10.952], [0.994, 2.49, 10.978], [6.264, 4.364, 6.078], [5.926, 5.128, 11.192], [9.827, 10.349, 9.477], [0.42, 6.397, 12.44], [4.898, 4.13, 8.751], [9.982, 1.902, 11.066], [6.743, 2.852, 5.629], [3.355, 4.049, 6.212], [1.101, 3.87, 11.792], [0.94, 9.397, 7.462], [4.732, 4.597, 5.523], [8.635, 9.6, 5.611], [7.538, 8.48, 9.502], [4.392, 10.337, 23.127], [7.902, 9.928, 18.897], [0.578, 8.584, 20.94], [5.377, 10.732, 20.29], [9.558, 4.907, 18.755], [7.161, 1.591, 24.887], [1.863, 10.335, 22.921], [0.621, 3.337, 24.509], [7.16, 8.593, 24.898], [6.051, 5.489, 20.672], [7.16, 5.086, 24.893], [4.717, 5.091, 24.935], [3.15, 10.56, 17.222], [4.717, 8.585, 24.938], [4.396, 3.339, 23.122], [9.115, 8.667, 17.083], [7.836, 1.605, 21.154], [10.324, 6.04, 20.133], [3.124, 5.601, 21.182], [1.194, 3.839, 15.264], [5.866, 3.338, 24.516], [9.639, 10.337, 23.13], [4.655, 6.898, 20.846], [6.772, 1.91, 15.342], [7.05, 3.486, 20.739], [4.719, 1.59, 24.938], [7.112, 6.846, 22.938], [5.864, 10.337, 24.519], [0.24, 5.314, 17.032], [3.174, 8.44, 21.251], [7.371, 3.484, 16.715], [0.615, 6.838, 24.512], [0.537, 1.503, 18.564], [1.682, 10.12, 20.822], [0.233, 3.363, 18.914], [3.278, 8.587, 23.407], [5.86, 6.838, 24.519], [1.961, 1.674, 16.839], [1.909, 10.312, 18.746], [8.525, 8.589, 23.42], [6.62, 1.752, 17.714], [7.11, 10.339, 22.934], [7.746, 6.858, 20.779], [4.394, 6.84, 23.119], [9.973, 5.091, 24.94], [3.259, 1.29, 21.04], [1.914, 8.591, 24.885], [7.996, 6.84, 18.825], [9.641, 6.841, 23.126], [1.45, 6.848, 20.832], [7.22, 10.147, 20.832], [0.283, 0.939, 20.376], [3.28, 5.089, 23.404], [6.162, 8.242, 20.816], [9.554, 0.643, 17.472], [1.867, 3.34, 22.921], [8.516, 8.652, 21.354], [1.914, 5.084, 24.878], [2.167, 2.164, 14.91], [3.282, 1.588, 23.404], [8.528, 5.09, 23.418], [9.974, 1.589, 24.938], [9.643, 3.341, 23.126], [0.619, 10.335, 24.511], [8.24, 5.321, 16.935], [8.531, 1.589, 23.416], [1.914, 1.586, 24.875], [8.404, 4.938, 21.282], [7.744, 7.156, 16.879], [1.864, 6.844, 22.925], [9.972, 8.586, 24.942], [7.116, 3.343, 22.932], [1.176, 10.182, 14.178], [4.86, 5.725, 16.337], [3.239, 7.31, 17.998], [4.442, 5.662, 14.866], [7.384, 10.204, 16.47], [3.983, 1.339, 18.602], [4.997, 10.821, 16.29], [0.679, 1.174, 13.999], [8.568, 9.997, 17.551], [3.497, 5.998, 17.078], [8.328, 5.463, 14.224], [1.995, 7.052, 18.788], [9.819, 5.145, 14.663], [7.854, 3.711, 18.841], [0.328, 9.233, 14.88], [7.999, 6.848, 14.742], [8.503, 5.448, 12.661], [5.186, 2.747, 20.297], [9.468, 3.222, 16.289], [6.364, 0.948, 16.442], [-0.084, 4.366, 15.902], [5.275, 4.821, 12.614], [4.458, 1.429, 20.058], [5.479, 4.432, 16.807], [2.573, 10.527, 14.905], [3.183, 8.501, 17.058], [7.412, 4.36, 14.656], [4.472, 7.369, 18.874]]}, "run_times": ["melt and quench of 2 cells with the learned potential PET-MAD, 64 runs (172 atoms): 2,562 to 6,478 s each on 4 vCPUs (AMD EPYC, Intel Xeon).", "r²SCAN relaxation, 127 runs (172 atoms): 106 to 929 s each on 16 vCPUs (AMD EPYC, Intel Xeon).", "HSE06 single point, 4 runs (172 atoms): 365 to 768 s each on 16 vCPUs (AMD EPYC, Intel Xeon)."]}